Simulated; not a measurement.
{"formula": "BiSeCl", "space_group": "Pnma", "property": "spin–orbit splittings at the band edges", "method": {"name": "r²SCAN with spin–orbit coupling", "program": "dft", "known_error": "In our tests on 11 semiconductors with no atom heavier than tellurium, r²SCAN's split-off energies were typically 5% under the measured ones (in Carrier and Wei, arXiv:cond-mat/0403409), while its gaps are usually too narrow, and its spin splittings have had only one test against measurement (Sakano et al., arXiv:1205.3005)."}, "notes": ["The bands, and so the gap, were made self-consistent with spin–orbit coupling, with no atom moved.", "The crystal has an inversion, which with time reversal keeps every level twofold, so no band's spins are split.", "The remaining notes are on the crystal's structure and ground state.", "Without spin–orbit coupling, the gap in r²SCAN+rVV10 of a compound of Pb, Bi or Po can be far wider than the real one, as it is in PbTe and Bi₂Te₃.", "With spin–orbit coupling a gap in r²SCAN+rVV10 is usually too narrow, so it needn't be nearer the real one than the gap without."], "values": {"r²SCAN_gap_without_the_coupling_eV": 2.17, "r²SCAN_gap_with_the_coupling_eV": 1.5, "valence_top_at": "Γ", "conduction_bottom_at": "Γ", "valence_spin_splitting_meV": 0, "valence_spin_splitting_coefficient_α_eV_Å": 0, "conduction_spin_splitting_meV": 0, "conduction_spin_splitting_coefficient_α_eV_Å": 0}, "structure": {"cell": {"a": 8.21, "b": 4.203, "c": 9.238}, "sites": [["Bi", "4c", 0.1891, 0.25, 0.0913], ["Se", "4c", 0.0291, 0.25, 0.83], ["Cl", "4c", 0.148, 0.25, 0.4324]], "relaxed_in": "r²SCAN+rVV10", "starting_structure": "a calculated one from the Materials Project"}, "ground_state": {"method": "r²SCAN+rVV10", "program": "dft", "energy_above_hull_meV_per_atom": 0, "magnetic_order": "none"}, "notes_on_the_results": {"notes": ["Without the coupling, neither edge is a threefold level that lies clear of the other bands, so no split-off energy is given."]}, "run_times": {"this_property": ["r²SCAN single point, 2 runs (12 atoms): 8 s (36 k-points) and 16 s (126 k-points) on 4 vCPUs (AMD EPYC).", "r²SCAN single point with band energies (12 atoms, 36 k-points, bands at 68 k-points): 10 s on 16 vCPUs (AMD EPYC).", "r²SCAN single point with band energies, 3 runs (12 atoms, 36 k-points): from 10 s (bands at 7 k-points) to 16 s (bands at 35 k-points) on 4 vCPUs (AMD EPYC), summing to 38 s.", "r²SCAN+SOC single point with band energies (12 atoms, 36 k-points, with a search for the band edges over many further k-points): 25 s on 16 vCPUs (AMD EPYC).", "Together these used 13 vCPU-minutes."]}}